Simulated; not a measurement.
{"formula": "YbAuBi", "space_group": "P6_3mc", "property": "Seebeck coefficient against doping and temperature", "of": {"carriers": "electrons"}, "method": {"name": "Boltzmann equation at a constant relaxation time, on HSE06's bands with spin–orbit coupling, as our own script fitted them to its levels and r²SCAN's", "program": "The DFT code and BoltzTraP2 26.3.1", "known_error": "In our tests on five undoped semimetals at 300 K, it had the wrong sign in two, and missed the measured coefficients by 8 to 79 μV/K, while it gave another, Fe₂VAl, a false gap of about 1 eV. In later tests with the DFT code on ScAs and WSi₂, whose bands overlap by over 1 eV, it had the right signs, and missed their small coefficients by up to 7 μV/K. Our only test on a doped crystal whose bands overlap by over 0.1 eV in r²SCAN was Cu₃SbSe₄, which is really a semiconductor, and there it missed measured coefficients by up to 370 μV/K."}, "notes": ["BoltzTraP2 interpolated the bands from 625 k-points that symmetry leaves distinct, and misses further points near the edges by about 9 meV.", "Each mass is that of one parabolic band with as many electrons and the same conductivity or Seebeck coefficient. Those are of the electrons alone, and count the undoped crystal's own among them.", "The values without an axis are for grains of all orientations side by side.", "While one sign of carrier conducts, the coefficient depends on how the relaxation time changes with energy, and not on its length. The second set of values has scattering in proportion to the density of states, which in doped crystals missed measurements by more, nearly always falling short, and sometimes had the wrong sign. Among undoped semimetals it had the measured sign in CoSi, NbP, NbAs, TaAs and ScAs, but on r²SCAN's bands not in Fe₂VAl.", "Doping only moves the Fermi level in the static crystal's bands, which is crude at 10²¹ per cm³. Phonon drag and polarons are left out, and whether the crystal can be so doped or so heated isn't calculated.", "The remaining notes are on the crystal's structure and ground state.", "A real form can lie above another if it is made at high pressure or temperature. DFT can also misrank two forms, as r²SCAN puts rutile above anatase, and hcp Co above bcc.", "r²SCAN binds trivalent Yb too weakly, by about 0.6 eV for each Yb atom beyond its usual error, and divalent YbCl₂ by 0.4, in our tests against measurement."], "caution": "Some of these results are doubtful; see the notes after them.", "values": {"seebeck_coefficient_microvolt_per_K": null}, "structure": {"cell": {"a": 4.769, "c": 7.71}, "sites": [["Yb", "2a", 0, 0, 0], ["Au", "2b", "1/3", "2/3", 0.1679], ["Bi", "2b", "1/3", "2/3", 0.7754]], "relaxed_in": "r²SCAN+rVV10", "starting_structure": "a calculated one from the Materials Project"}, "ground_state": {"method": "r²SCAN+rVV10", "program": "dft", "energy_above_hull_meV_per_atom": 56, "magnetic_order": "none"}, "notes_on_the_results": {"notes": ["The fit to HSE06's levels misses by more than our check allows. So the figures are only a guide, and aren't counted as this crystal's values.", "The bands are r²SCAN's, corrected by a fit to HSE06's own levels at 62 k-points. Near the edges the fit misses a point that is left out of it by about 71 meV, on average.", "The bands have an overlap of 0.38 eV, against an overlap of 0.21 eV in r²SCAN with spin–orbit coupling. A narrow gap or an overlap can change much with the method, and these results with it. HSE06 places f bands only roughly, so these results would be unreliable if the narrow f bands of Yb lay near a band edge, which this calculation doesn't tell.", "Within 0.3 eV of their bottom, the conduction bands have minima at a point near k = (0, 0, 0.44) (2 valleys), at a point near k = (0.29, 0, 0.25) (12 valleys, in one spin–orbit branch, 0.13 eV higher), at M (3 valleys, 0.15 eV higher) and at a point near k = (0.31, 0, 0.27) (12 valleys, in one spin–orbit branch, 0.15 eV higher). Here k is in the reciprocal axes of the conventional cell. Near the valence band's top the fit misses one of HSE06's own levels by 88 meV. Near the conduction band's bottom the fit misses one of HSE06's own levels by 35 meV, so a valley there may be only the fit's, and the electrons' masses and coefficients may be well off. Valleys with a barrier of under 15 meV between them count as one. Where the coupling parts the spins, a valley that is named for a point may lie beside it.", "If the real crystal has a gap, even HSE06 may leave it too narrow or closed, since the structure was relaxed without one, which can move the bonds that set it.", "The undoped crystal's own electrons and holes change the coefficient by 10 μV/K or more up to 10²¹ per cm³ at 300 K, up to 10²¹ at 600 K and up to 10²¹ at 900 K, and the second set's often at heavier doping and lower temperature too. Those values hang on the overlap, and on giving electrons and holes the same relaxation time.", "The undoped values hang on the overlap, and the coefficient above all on the assumption that electrons and holes have the same relaxation time. At 300, 600 and 900 K the two sets disagree even in its sign, so the bands alone don't settle it.", "The highest power factor is sought among the dopings of 10¹⁷ to 10²¹ per cm³ that give the coefficient the carriers' own sign, and leave the Fermi level within 0.5 eV of the overlap. At 600 and 900 K it is still rising at one of those limits. At 300, 600 and 900 K its coefficient is under 100 μV/K in size, so the carriers' own conduction of heat would leave a poor thermoelectric.", "The remaining notes are on the crystal's structure and ground state.", "The crystal lies 56 meV per atom above another structure of this formula, one from our own calculations in space group F-43m.", "r²SCAN puts ytterbium's filled 4f states too high, which often closes a gap. In that functional the crystal's electrons nearly fill whole bands, so the real one may well be a semiconductor.", "Spin–orbit coupling takes the ground state's density of states at the Fermi level from 0.25 to 0.41 per eV per atom."]}, "run_times": {"this_property": ["r²SCAN single point, 2 runs (6 atoms): 7 s (75 k-points) and 11 s (847 k-points) on 4 vCPUs (AMD EPYC).", "r²SCAN single point with band energies, 2 runs (6 atoms, 320 k-points): 11 s (bands at 9 k-points) and 28 s (bands at 138 k-points) on 4 vCPUs (AMD EPYC).", "r²SCAN single point with band energies (6 atoms, 320 k-points, bands at 358 k-points): 15 s on 16 vCPUs (AMD EPYC).", "r²SCAN+SOC single point with band energies, 11 runs (6 atoms, 486 k-points): from 17 s (bands at 8 k-points) to 76 s (bands at 122 k-points) on 16 vCPUs, summing to 6.9 min.", "Gaussian-process model of a hybrid's correction to the bands, 5 runs: 3 to 8 s each on 4 vCPUs (Intel Xeon), summing to 23 s.", "HSE06+SOC single point with band energies, 5 runs (6 atoms, 48 k-points, light settings): from 5.2 min to 7.3 min (both of those: bands at 12 k-points) on 16 vCPUs, summing to 31 min.", "BoltzTraP2, band interpolation and Boltzmann transport (6 atoms, 24 bands, 625 irreducible k-points): 40 s on 4 vCPUs (Intel Xeon).", "BoltzTraP2, band interpolation and search for valleys (6 atoms, 24 bands, 625 irreducible k-points): 24 s on 4 vCPUs (Intel Xeon).", "Together these used 10 vCPU-hours."]}}